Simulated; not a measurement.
{"formula": "Mg8Ni2Ir", "space_group": "C2/m", "property": "Bader charges", "method": {"name": "r²SCAN, with Bader's analysis of the density", "program": "our DFT code", "known_error": "In our tests on over 100 crystals, our DFT code's and VASP's mean charges of an element differed by 0.01 e in the median, and by about 0.3 e at most, in perchlorates, where our DFT code's match a calculation with all the electrons."}, "notes": ["Sites are numbered by element in the order of the structure's list, and are given only where an element's atoms differ by 0.05 e or more.", "A Bader charge is not an oxidation state: in a salt it's usually smaller, and in an alloy it also counts how the atoms share the space.", "Our own script averages the atoms' charges, and gives any maximum of the density on a bond between two like atoms of a non-metal or metalloid to those atoms.", "Electrons between the atoms, as in an electride, count as an atom's unless the density has a maximum there.", "The values leave out spin–orbit coupling."], "values": {"mean_charges_e": {"Mg": 1.45, "Ni": -3.41, "Ir": -4.79}, "charges_of_unlike_sites_e": {"Mg1": 1.47, "Mg2": 1.44, "Mg3": 1.49, "Mg4": 1.42}, "mean_basin_volumes_Å3": {"Mg": 6.9, "Ni": 39.9, "Ir": 52.5}}, "structure": {"cell": {"a": 14.04, "b": 4.391, "c": 6.684, "beta": 114.44}, "sites": [["Mg", "4i", 0.1182, 0, 0.4465], ["Mg", "4i", 0.1726, 0, 0.9214], ["Mg", "4i", 0.3439, 0, 0.7845], ["Mg", "4i", 0.4652, 0, 0.257], ["Ni", "4i", 0.2936, 0, 0.3436], ["Ir", "2a", 0, 0, 0]], "relaxed_in": "r²SCAN", "starting_structure": "a calculated one from the Alexandria database"}, "ground_state": {"method": "r²SCAN", "program": "our DFT code", "energy_above_hull_meV_per_atom": 78, "magnetic_order": "none"}, "run_times": {"this_property": ["Our DFT code, r²SCAN single point with Bader charges (11 atoms, 480 k-points): 15 s on 16 vCPUs (AMD EPYC)."]}}